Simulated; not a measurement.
{"formula": "Sc2PtGa", "space_group": "P2_1/m", "property": "relaxed structure and formation energy", "method": {"name": "r²SCAN", "program": "dft", "known_error": "On alloys and other crystals with few anions or none in our tests, it missed measured formation enthalpies by 0.05 eV per atom and volumes by 1.5% on average. Its competing phases and elements may have used one too. Put on one zero, their energies agreed within 0.13 meV per atom in nine of ten, but about one magnetic run in fifty ended in another state."}, "notes": ["A learned potential took the relaxation's first steps, and DFT finished it. No distortion of lower symmetry was looked for, except any that an order of spins or orbitals brings, so the crystal may be unstable against one.", "The values with spin–orbit coupling rest on a further run, with no atom moved. All the others leave it out.", "The hull is built from a list of measured and predicted phases of these elements, in the same method. Most of those were relaxed by a learned potential and then loosely by DFT, which in a few left the potential's cell as it was.", "In our tests the cohesive energies of 22 transition metals missed by 0.4 eV per atom on average, and a compound carries its elements' errors in proportion.", "The states at the Fermi level are averaged over about 0.1 eV.", "A label such as Sc1 counts that element's sites, in the structure's order.", "The formation energy is relative to hcp Sc (ferromagnetic in r²SCAN, unlike the real metal; the moments lower it by about 40 meV per atom), fcc Pt and α-Ga."], "structure": {"cell": {"a": 5.622, "b": 4.43, "c": 6.662, "beta": 115.18}, "sites": [["Sc", "2e", 0.1774, 0.25, 0.4098], ["Sc", "2e", 0.2417, 0.25, 0.9066], ["Pt", "2e", 0.6426, 0.25, 0.3099], ["Ga", "2e", 0.6829, 0.25, 0.7875]], "relaxed_in": "r²SCAN", "before_relaxation": {"source": "a guess, made by putting other elements into another crystal's structure, and relaxing or resizing it with learned potentials", "space_group": "P2_1/m", "cell": {"a": 5.546, "b": 4.364, "c": 6.698, "beta": 112.08}, "sites": [["Sc", "2e", 0.1888, 0.25, 0.4215], ["Sc", "2e", 0.2332, 0.25, 0.9139], ["Pt", "2e", 0.6465, 0.25, 0.3006], ["Ga", "2e", 0.6733, 0.25, 0.7844]]}}, "values": {"formation_energy_eV_per_atom": -1.037, "energy_above_hull_meV_per_atom": 0, "cohesive_energy_eV_per_atom": 5.18, "band_gap_eV": 0.0, "states_at_fermi_level_per_eV_per_atom": 0.42, "unenhanced_sommerfeld_coefficient_mJ_per_K2_per_mol_of_atoms": 1.0, "density_g_per_cm3": 7.85, "volume_Å3_per_atom": 18.77, "magnetic_order": "none", "formation_energy_with_spin_orbit_eV_per_atom": -1.032, "band_gap_with_spin_orbit_eV": 0.0, "states_at_fermi_level_with_spin_orbit_per_eV_per_atom": 0.43, "dimensions_of_bonding": 3, "is_polar": false, "nearest_neighbours_Å": {"Sc–Pt": 2.67, "Pt–Ga": 2.77}, "neighbours": {"Sc1": "4 Pt (3 at 2.79 and 1 at 2.96 Å), 3 Ga (2 at 2.85 and 1 at 2.89 Å) and 6 Sc (1 at 3.17, 2 at 3.27 and 3 at 3.52 Å)", "Sc2": "3 Pt (1 at 2.67 and 2 at 2.87 Å), 4 Ga (1 at 2.89, 1 at 2.91 and 2 at 2.92 Å) and 6 Sc at 3.17 to 3.52 Å", "Pt": "7 Sc at 2.67 to 2.96 Å and 3 Ga (2 at 2.77 and 1 at 3.09 Å)", "Ga": "3 Pt (2 at 2.77 and 1 at 3.09 Å) and 7 Sc at 2.85 to 2.92 Å"}, "lowest_mixture_of_other_formulas": [{"formula": "ScGa", "space_group": "Cmcm", "share_of_atoms": 0.5, "formation_energy_eV_per_atom": -0.683, "structure_is_from": "the Materials Project"}, {"formula": "ScPt", "space_group": "Cmcm", "share_of_atoms": 0.5, "formation_energy_eV_per_atom": -1.32, "structure_is_from": "OQMD"}], "energy_above_that_mixture_meV_per_atom": -35}, "notes_on_the_results": {"notes": ["The ScPt in the mixture lies 15 meV per atom below a measured form, which is in space group Pm-3m (COD 1523662).", "Learned potentials relaxed some other structures of this formula and put them higher, and DFT didn't calculate them, so one may still be lower. The nearest are in space groups P4/mmm and Fm-3m, and are estimated to lie about 55 and 60 meV per atom higher.", "The relaxed crystal is itself among the listed phases, one built by analogy with a form of Sc₂GaSi.", "No lower state came from starting with parallel spins."]}, "run_times": {"relaxation_and_ground_state": ["The learned potential PET-MAD, first guess at the structure, which DFT may not use (8 atoms): 19 s on 4 vCPUs (Intel Xeon).", "r²SCAN single point, 4 runs (8 atoms): from 10 s (216 k-points, light settings) to 22 s (216 k-points, spin-polarised, light settings) on 4 vCPUs (AMD EPYC), summing to 68 s.", "r²SCAN single point (8 atoms, 576 k-points): 12 s on 16 vCPUs (AMD EPYC).", "r²SCAN relaxation, 2 runs (8 atoms, 270 k-points): 7 s (2 steps) and 14 s (7 steps) on 16 vCPUs (AMD EPYC).", "r²SCAN single point with band energies (8 atoms, 300 k-points, bands at 428 k-points): 13 s on 16 vCPUs (AMD EPYC).", "r²SCAN single point with density of states (8 atoms, 150 k-points, 1,200-point k-mesh for the density of states): 12 s on 16 vCPUs (AMD EPYC).", "r²SCAN+SOC single point with density of states (8 atoms, 150 k-points, 1,200-point k-mesh for the density of states): 41 s on 16 vCPUs (AMD EPYC).", "Together these used 32 vCPU-minutes."]}}